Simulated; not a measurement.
{"formula": "LaSnBi", "space_group": "Cmcm", "property": "electric field gradients and quadrupole couplings", "method": {"name": "r²SCAN+rVV10", "program": "dft", "known_error": "In our tests on 74 crystals, 83 quadrupole couplings of various elements lay typically 10% from the measured ones, and within 25% four times in five, though small ones can be far off."}, "notes": ["The gradients are for atoms at rest. Vzz is the tensor's principal value of largest size. A coupling is the size of eQVzz/h, for the isotope's tabulated quadrupole moment Q (Stone, IAEA, INDC(NDS)-0833, 2021, and for Bi arXiv:2503.19488). The gradients are calculated with harder PAW data than usual, which can change the gradients at elements other than Bi by about a tenth.", "Spin–orbit coupling is left out, which can move the gradients at and beside Sn and Bi. In our tests it moved some heavy elements' by next to nothing, and Bi's in Bi₂Se₃ by over half."], "caution": "Some of these results are doubtful; see the notes after them.", "structure": {"cell": {"a": 4.646, "b": 17.955, "c": 4.469}, "sites": [["La", "4c", 0, 0.1041, 0.25], ["Sn", "4c", 0, 0.4478, 0.25], ["Bi", "4c", 0, 0.749, 0.25]], "relaxed_in": "r²SCAN+rVV10", "starting_structure": "a calculated one from the Alexandria database"}, "values": {"sites": {"La": {"Vzz_1e21_V_per_m2": -3.13, "asymmetry": 0.54, "isotope": "139La", "quadrupole_coupling_size_MHz": 15.6, "highest_NQR_line_MHz": 3.24}, "Sn": {"Vzz_1e21_V_per_m2": -17.4, "asymmetry": 0.42}, "Bi": {"Vzz_1e21_V_per_m2": -82.5, "asymmetry": 0.11, "Vzz_axis": "along b", "isotope": "209Bi", "quadrupole_coupling_size_MHz": 842, "highest_NQR_line_MHz": 140}}}, "ground_state": {"method": "r²SCAN+rVV10", "program": "dft", "energy_above_hull_meV_per_atom": 5, "magnetic_order": "none"}, "notes_on_the_results": {"notes": ["By Löwdin's projections, Bi's p orbital along the axis of Vzz holds 1.33 electrons, and the two across it 0.98 each on average. These counts move charge from anions to cations, so they compare only between sites with like neighbours, and to about 0.03 electron. In our tests such counts followed large changes of a gradient, but not always those of about 10%.", "At La and Sn, a coarser mesh of k-points may change the gradient by up to a quarter, or by 0.04 × 10²¹ V/m² where it is small."]}, "run_times": {"this_property": ["r²SCAN+rVV10 single point with electric field gradients, 2 runs (6 atoms, 800 eV cutoff): 30 s (1,008 k-points) and 58 s (2,160 k-points) on 16 vCPUs (AMD EPYC).", "r²SCAN+rVV10 single point (6 atoms, 448 k-points): 27 s on 4 vCPUs (AMD EPYC).", "Together these used 25 vCPU-minutes."]}}